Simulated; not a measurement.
{"formula": "LuPtSi", "space_group": "Pnma", "property": "orbital make-up of the electronic states", "method": {"name": "r²SCAN, with Löwdin's projections of the states", "program": "our DFT code", "known_error": "In our tests on 61 crystals, our DFT code and VASP agreed within 0.05 eV on a centre and 1 point on a share nine times in ten, but another choice of orbitals often changes a share by 10 to 60% of itself, and typically moves a centre by 0.1 eV, or by 0.3 for an early metal's d and 0.7 for a metal's p."}, "notes": ["Our DFT code projects the states on free atoms' orbitals, made orthogonal by Löwdin's method, and our own script averages over energy, so counts and shares are approximate.", "A shell's centre is the mean energy of the middle 80% of its filled states, over all its element's atoms, and its marks are the means around their 10% and 90% points. Its count includes its share of the bonds, so a formally empty shell has one too.", "Energies are from the Fermi level, and states are counted down to −12 eV, or −17 for Lu 5d and Si 3p. A shell may have gaps between its marks, so its centre is a mean and needn't be a level. Weight in a distant band can pull a mark far out, and the centre too.", "Densities of states are of both spins, and are converged to about 5%, except beside narrow peaks and in dips. Those at the Fermi level are averaged over about 0.1 eV, so beside a steep edge they take in its tail.", "The rest of the states lies in shells that aren't named, such as most elements' outer s, or in no orbital, as between the atoms. Most metals' empty p shells aren't projected on, so their neighbours' counts and shares take in part of that weight.", "The d shell of Lu is wide enough to take in part of the neighbours' states, so its weight in the filled states and at the Fermi level can be too high.", "r²SCAN puts Lu's filled 4f levels too high, so their centre is too shallow.", "These states are calculated without spin–orbit coupling, which would split Lu 4f and Pt 5d."], "values": {"filled_shells": {"Lu 5d": {"electrons_per_atom": 2.2, "centre_eV": -3.33, "lower_mark_eV": -8.2, "upper_mark_eV": -0.5}, "Lu 4f": {"electrons_per_atom": 14.0, "centre_eV": -4.86, "lower_mark_eV": -5.0, "upper_mark_eV": -4.7}, "Pt 5d": {"electrons_per_atom": 8.9, "centre_eV": -4.23, "lower_mark_eV": -5.9, "upper_mark_eV": -2.3}, "Si 3p": {"electrons_per_atom": 3.0, "centre_eV": -3.67, "lower_mark_eV": -6.4, "upper_mark_eV": -0.7}}, "states_at_the_fermi_level_per_eV_per_atom": 0.35, "mean_states_per_eV_per_atom_in_ranges_from_the_fermi_level": {"−1.5 to 0 eV": 0.5, "−0.3 to 0 eV": 0.4, "0 to 0.3 eV": 0.3, "0 to 1.5 eV": 0.39}, "shares_at_the_fermi_level_percent": {"Lu 5d": 41, "Si 3p": 29, "Pt 5d": 18, "the rest": 12}, "states_at_the_fermi_level_per_eV_per_atom_of_its_element": {"Lu 5d": 0.43, "Lu 4f": 0.003, "Pt 5d": 0.2, "Si 3p": 0.3}}, "structure": {"cell": {"a": 6.833, "b": 4.216, "c": 7.379}, "sites": [["Lu", "4c", 0.0027, 0.25, 0.2012], ["Pt", "4c", 0.2991, 0.25, 0.9155], ["Si", "4c", 0.1884, 0.25, 0.5899]], "relaxed_in": "r²SCAN", "starting_structure": "a calculated one from the Materials Project"}, "ground_state": {"method": "r²SCAN", "program": "our DFT code", "energy_above_hull_meV_per_atom": 0, "magnetic_order": "none"}, "notes_on_the_results": {"notes": ["Within 1.5 eV of the Fermi level the density of states, per eV and atom and averaged over about 0.1 eV, is highest (0.86) at +1.35 eV. Within 1.5 eV of the Fermi level it is lowest (0.24) at +0.70 eV."]}, "run_times": {"this_property": ["Our DFT code, r²SCAN single point with density of states (12 atoms, 225 k-points, 1,440-point k-mesh for the density of states): 35 s on 16 vCPUs (AMD EPYC)."]}}